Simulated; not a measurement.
{"formula": "Cs3NiF7", "space_group": "P4/mbm", "property": "surface energy and band edges", "of": {"face": "(1 1 0)", "termination": "half a plane of Cs2F2, with Cs at 0.68 Å beneath it as cut"}, "method": {"name": "r²SCAN+U (U = 2.4 eV on Ni) on a slab, with HSE06 for the band edges that are marked so", "program": "dft", "known_error": "In our tests on ten faces, ionisation energies were on average 0.4 eV off in HSE06 and 0.8 in r²SCAN, and up to 1.1 and 1.7 too low (MgO), and seven faces' affinities 0.3 and 0.4 eV off on average, and up to 0.9 and 1.2; the surface energy is untested. No slab in those tests had a U."}, "notes": ["The band edges are the crystal's own, and leave out the face's states in the gap.", "The cut leaves half of one plane on each side, and a face that ends in a whole plane can have very different values.", "The cut breaks 27.6 Cs–F (2.99 to 3.60 Å) bonds per nm², for the two new faces together.", "With a U, the d or f electrons at a face may have several states, and no other was sought.", "The slab is bare and stoichiometric. A learned potential (PET-OMat) chose its cut and starting positions, from which r²SCAN+U relaxed it, with its middle held. A reconstruction may have been missed.", "The remaining notes are on the crystal's structure and ground state.", "In a compound of low-spin Fe, Co or Ni without moments, the gap in r²SCAN+U can be too wide as well as too narrow."], "caution": "Some of these results are doubtful; see the notes after them.", "values": {"surface_energy_J_per_m2": 0.23, "ionisation_energy_eV": 5.96, "electron_affinity_eV": 4.67, "ionisation_energy_hse06_eV": 6.97, "electron_affinity_hse06_eV": 4.21, "gap_at_face_eV": 1.16, "filled_surface_states_above_valence_top_eV": 0.13, "tensile_surface_stress_averaged_over_directions_N_per_m": 0.1, "outer_atoms_move_out_from_slab_middle_A": {"Cs": -0.37, "F": -0.28}}, "structure": {"cell": {"a": 8.281, "c": 6.197}, "sites": [["Cs", "2a", 0, 0, 0], ["Cs", "4h", 0.1915, 0.6915, 0.5], ["Ni", "2d", 0, 0.5, 0], ["F", "2b", 0, 0, 0.5], ["F", "4g", 0.1519, 0.6519, 0], ["F", "8k", 0.3927, 0.8927, 0.2039]], "relaxed_in": "r²SCAN+U (U = 2.4 eV on Ni)", "starting_structure": "a measured one from the Crystallography Open Database", "slab": {"atoms": 66, "thickness_A": 17.6, "surface_cell": {"a": 6.2, "b": 11.71, "gamma": 90.0}}}, "ground_state": {"method": "r²SCAN+U", "program": "dft", "energy_above_hull_meV_per_atom": 0, "magnetic_order": "none"}, "notes_on_the_results": {"notes": ["The band edges in HSE06 rest on its gap for the crystal, of 2.77 eV. If this gap lies between the filled and the empty d levels of Ni, HSE06 may overstate it, since in pyrite it sets such levels over 1 eV farther apart than GW does (Zhang and Jiang, 2021, Front. Chem. 9, 747972)."]}, "run_times": {"this_property": ["The learned potential PET-OMat, first guess at the structure, which DFT may not use (22 atoms): 11 s on 4 vCPUs (AMD EPYC).", "The learned potential PET-OMat, screening and relaxations of candidate slabs, 3 runs (at most 128 atoms): from 2.0 min (1 face) to 9.3 min (13 faces) on 16 vCPUs (AMD EPYC), summing to 14 min.", "r²SCAN+U relaxation in a fixed cell, 6 runs (cell with vacuum): from 35 s (44 atoms, 6 k-points, 7 steps) to 6.9 min (110 atoms, 8 k-points, 5 steps) on 16 vCPUs (Intel Xeon), summing to 12 min.", "r²SCAN+U single point, 11 runs: from 23 s (44 atoms, 12 k-points, cell with vacuum) to 7.0 min (110 atoms, 27 k-points, cell with vacuum) on 16 vCPUs (Intel Xeon), summing to 26 min.", "r²SCAN+U single point, 6 runs: from 19 s (22 atoms, 36 k-points) to 70 s (44 atoms, 4 k-points, cell with vacuum) on 4 vCPUs (Intel Xeon), summing to 3.9 min.", "r²SCAN+U single point with band energies, 3 runs (cell with vacuum): from 1.9 min (66 atoms, 8 k-points, bands at 14 k-points) to 5.4 min (110 atoms, 10 k-points, bands at 10 k-points) on 16 vCPUs (Intel Xeon), summing to 9.9 min.", "r²SCAN+U single point with band energies, 2 runs (22 atoms, bands at 1 k-point): 15 s (16 k-points) and 22 s (54 k-points) on 4 vCPUs (Intel Xeon).", "HSE06 single point with band energies (22 atoms, 54 k-points, bands at 1 k-point): 52 s on 16 vCPUs (Intel Xeon).", "HSE06 single point, 3 runs (cell with vacuum): from 55 s (44 atoms, 4 k-points) to 4.7 min (66 atoms, 3 k-points) on 16 vCPUs (Intel Xeon), summing to 7.7 min.", "Together these used 19 vCPU-hours.", "These runs were for 4 cuts of its faces together."]}}